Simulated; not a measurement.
{"film": "amorphous In–Zn oxide (In:Zn = 2:1)", "defect": "none", "method": "Plane-wave PAW DFT in VASP 6.6.1, with the potentials In_d, Ga_d_GW, Zn, O and H, at 450 eV, in a periodic amorphous cell of about 72 metal atoms, made self-consistent at the one k-point (¼, ¼, ¼). Each run begins with a rough one in PBEsol, which in a charged cell gives a BRMIX warning, as it starts from neutral atoms. Every run is a single point at a structure that r²SCAN relaxed in our DFT code, in a cell that a learned potential had quenched. r²SCAN and LAK are meta-GGAs, and HSE06 is a screened hybrid. A shift is a core electron's binding energy, as XPS sees it, less its element's mean in the perfect cell. An initial-state shift has no hole, and is that of the depth of r²SCAN's 1s level, for the metals too. A shift with the hole comes from the cost in total energy of taking an electron from one atom's O 1s, In 3d, Ga 2p or Zn 2p shell and out of the cell, while the valence electrons relax, without spin, and the atoms and the other core electrons are held. That cost less the 1s level's depth is set against its mean over eight O, or two atoms of that metal, drawn at random from the perfect cell, and the difference is added to the initial-state shift. So a cell's drawn atoms of one element have the same mean shift in every method, and the methods' agreement on the metals is partly by construction. The crystals were relaxed in r²SCAN in VASP, and then run likewise. In, Ga and Zn count as bonded to O within 2.65, 2.35 and 2.5 Å, and to H within 2.45, 2.2 and 2.25, and H to O within 1.3.", "film's_making": "The film is modelled by 8 cubic, periodic and stoichiometric cells of 168 atoms, with no surface and no hydrogen of their own. A learned potential cooled each from a melt, at 30 K/ps from 1,900 to 700 K, at no pressure. Most compositions were cooled more slowly, but those like this one then tend to crystallise. r²SCAN relaxed the cells to zero pressure, though a cube keeps a shear stress of about 1 GPa, and aged them: it put a vacancy (neutral, and +2) or a proton at each O, or a hydride beside each metal atom, relaxed, undid that and relaxed again, and kept any form that was over 0.04 eV lower with no O–O or metal–metal bond. A wider search can still find lower ones. A sputtered or ALD film isn't made so, and its structure may differ.", "known_errors": "An initial-state shift can have the wrong sign beside a defect: in our first 450 or so defects, r²SCAN's hole added 0.4 to 1.0 eV at a hydroxyl, and took 0.3 to 1.0 eV from a metal with trapped electrons, 0.2 ± 0.1 from a hydride's metal and 0.1 ± 0.2 from an O beside a vacancy. Beside a charged defect that was alone, with no free carriers, the shifts would be roughly 0.2 eV higher for each positive charge and lower for each negative one, which can be 100% of them, and that isn't added. The few drawn atoms leave the zero of the shifts with a hole unsure by about 0.04 eV, or 8% of a shift of 0.5 eV. In five defects' cells, a cutoff of 600 eV or four k-points moved r²SCAN's shifts by at most 0.01 eV, or 2% of their mean size. Between gases, such shifts were within about 5% of those of PySCF with all electrons, though each metal had only two or three gases. No larger cell was tried, and no second code has repeated a film.", "lab_check": "Against hydroxyls' measured O 1s shifts in eight crystalline hydroxides and oxyhydroxides, r²SCAN's were 14% (0.16 eV) off on average, mostly too small, which passes our bar of 25%. LAK's and HSE06's were 12% off. In amorphous InGaZnO₄, ZnGa₂O₄ and ZnAl₂O₄, seven separations of O 1s from a metal's line, less the same in that metal's own oxide, were 92% (0.23 eV) off in r²SCAN, which misses that bar, though the sources themselves scatter by 0.1 to 0.3 eV. The shifts of metal–metal bonds in GaSe and InSe had the right sign and were 33% too small, but are too few for a test. No shift at a vacancy or a hydride was checked.", "series": "XPS shifts: perfect cells of amorphous In–Zn oxide (In:Zn = 2:1)", "cell": {"name": "cell 2", "atoms": "In48 Zn24 O96", "side_Å": 13.0, "film's_density_g/cm³": 6.48}, "atoms": [{"line": "In 3d of atom 12", "neighbours": "O at 2.11, 2.14, 2.20, 2.21, 2.22 and 2.28 Å; nearest metal In at 3.17 Å", "initial-state_shift_in_r²SCAN_eV": 0.04, "shift_with_the_hole_eV": {"r²SCAN": 0.04, "LAK": 0.04, "HSE06": 0.05}}, {"line": "In 3d of atom 37", "neighbours": "O at 2.10, 2.10, 2.11, 2.14 and 2.23 Å; nearest metal In at 3.09 Å", "initial-state_shift_in_r²SCAN_eV": -0.11, "shift_with_the_hole_eV": {"r²SCAN": -0.11, "LAK": -0.11, "HSE06": -0.12}}, {"line": "Zn 2p of atom 49", "neighbours": "O at 1.89, 1.97, 1.99 and 2.12 Å; nearest metal In at 3.10 Å", "initial-state_shift_in_r²SCAN_eV": -0.27, "shift_with_the_hole_eV": {"r²SCAN": -0.28, "LAK": -0.26, "HSE06": -0.27}}, {"line": "Zn 2p of atom 58", "neighbours": "O at 1.93, 1.95, 1.97 and 1.98 Å; nearest metal In at 3.13 Å", "initial-state_shift_in_r²SCAN_eV": -0.5, "shift_with_the_hole_eV": {"r²SCAN": -0.49, "LAK": -0.5, "HSE06": -0.49}}, {"line": "O 1s of atom 79", "neighbours_(and_how_many_O_each_metal_has)": "In at 2.12 Å (5 O), In at 2.15 Å (6 O), In at 2.39 Å (6 O), In at 2.40 Å (6 O)", "initial-state_shift_in_r²SCAN_eV": 0.54, "shift_with_the_hole_eV": {"r²SCAN": 0.36, "LAK": 0.39, "HSE06": 0.38}}, {"line": "O 1s of atom 81", "neighbours_(and_how_many_O_each_metal_has)": "In at 2.01 Å (4 O), In at 2.07 Å (6 O), In at 2.14 Å (5 O)", "initial-state_shift_in_r²SCAN_eV": -0.14, "shift_with_the_hole_eV": {"r²SCAN": -0.03, "LAK": -0.01, "HSE06": 0.0}}, {"line": "O 1s of atom 82", "neighbours_(and_how_many_O_each_metal_has)": "Zn at 1.95 Å (4 O), In at 2.09 Å (6 O), In at 2.11 Å (6 O)", "initial-state_shift_in_r²SCAN_eV": -0.5, "shift_with_the_hole_eV": {"r²SCAN": -0.53, "LAK": -0.53, "HSE06": -0.55}}, {"line": "O 1s of atom 93", "neighbours_(and_how_many_O_each_metal_has)": "In at 2.13 Å (6 O), In at 2.17 Å (5 O), In at 2.18 Å (5 O), In at 2.24 Å (5 O)", "initial-state_shift_in_r²SCAN_eV": -0.1, "shift_with_the_hole_eV": {"r²SCAN": -0.1, "LAK": -0.09, "HSE06": -0.09}}, {"line": "O 1s of atom 107", "neighbours_(and_how_many_O_each_metal_has)": "Zn at 2.10 Å (4 O), In at 2.13 Å (5 O), In at 2.15 Å (6 O), In at 2.21 Å (6 O)", "initial-state_shift_in_r²SCAN_eV": 0.27, "shift_with_the_hole_eV": {"r²SCAN": 0.23, "LAK": 0.22, "HSE06": 0.25}}, {"line": "O 1s of atom 133", "neighbours_(and_how_many_O_each_metal_has)": "Zn at 2.00 Å (4 O), Zn at 2.01 Å (4 O), In at 2.15 Å (6 O), Zn at 2.20 Å (5 O)", "initial-state_shift_in_r²SCAN_eV": 0.0, "shift_with_the_hole_eV": {"r²SCAN": -0.05, "LAK": -0.05, "HSE06": -0.09}}, {"line": "O 1s of atom 154", "neighbours_(and_how_many_O_each_metal_has)": "In at 2.12 Å (5 O), In at 2.16 Å (6 O), In at 2.18 Å (5 O), In at 2.24 Å (5 O)", "initial-state_shift_in_r²SCAN_eV": 0.24, "shift_with_the_hole_eV": {"r²SCAN": 0.23, "LAK": 0.24, "HSE06": 0.26}}, {"line": "O 1s of atom 162", "neighbours_(and_how_many_O_each_metal_has)": "Zn at 1.93 Å (4 O), Zn at 1.96 Å (5 O), In at 2.01 Å (5 O), Zn at 2.07 Å (5 O)", "initial-state_shift_in_r²SCAN_eV": -0.27, "shift_with_the_hole_eV": {"r²SCAN": -0.07, "LAK": -0.12, "HSE06": -0.11}}], "initial-state_shifts_of_all_its_atoms_in_r²SCAN_eV": {"In": {"atoms": 48, "standard_deviation": 0.2, "least": -0.45, "most": 0.49, "mean_by_neighbours,_where_three_or_more_have_them": {"the 20 with 5 O": 0.04, "the 27 with 6 O": -0.04}}, "Zn": {"atoms": 24, "standard_deviation": 0.28, "least": -0.74, "most": 0.52, "mean_by_neighbours,_where_three_or_more_have_them": {"the 21 with 4 O": 0.05, "the 3 with 5 O": -0.38}}, "O": {"atoms": 96, "standard_deviation": 0.33, "least": -0.87, "most": 0.72, "mean_by_neighbours,_where_three_or_more_have_them": {"the 9 with In2Zn": -0.35, "the 16 with In2Zn2": 0.06, "the 8 with In3": -0.21, "the 31 with In3Zn": 0.14, "the 21 with In4": 0.06, "the 3 with InZn2": -0.57, "the 7 with InZn3": 0.02}}}, "mean_binding_energy_of_O_1s_less_a_metal_line's,_less_the_same_in_its_crystalline_oxide_eV": {"In 3d, against In₂O₃": {"r²SCAN": -0.14, "LAK": -0.15, "HSE06": -0.15}, "Zn 2p, against ZnO": {"r²SCAN": -0.52, "LAK": -0.48, "HSE06": -0.46}}, "mean_seconds_for_one_hole_on_16_vCPUs,_with_the_last_two_starting_from_r²SCAN's_orbitals": {"the start in PBEsol": 232, "r²SCAN": 475, "LAK": 541, "HSE06": 2271}, "run_times": ["r²SCAN ground state, with core levels and field gradients, in VASP (168 atoms): 731 s on 16 vCPUs (AMD EPYC).", "single points with a core hole in r²SCAN, then LAK, then HSE06, in VASP, 12 runs (168 atoms): 2,447 to 4,582 s each on 16 vCPUs (AMD EPYC, Intel Xeon).", "LAK ground state, with core levels and field gradients, in VASP (168 atoms): 546 s on 16 vCPUs (AMD EPYC).", "HSE06 ground state, with core levels and field gradients, in VASP (168 atoms): 3,163 s on 16 vCPUs (Intel Xeon)."]}